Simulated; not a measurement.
{"formula": "PbSe", "space_group": "Fm-3m", "property": "self-trapping of a carrier as a small polaron", "of": {"carrier": "electron"}, "method": {"name": "r²SCAN+rVV10 supercell at one k-point, searched from several distortions in PBEsol, with the carrier's self-interaction avoided by taking its energy from an orbital of the distorted, neutral cell and its forces from a run with a twentieth of it", "program": "VASP 6.6.1, with our DFT code for the permittivities", "known_error": "In 34 cases in oxides and halides, of which only three were free holes, it agreed with measurement on whether a carrier traps itself."}, "notes": ["A starting distortion around a single atom was calculated for Pb, and for no other element.", "The values leave out spin–orbit coupling.", "The remaining notes are on the crystal's structure and ground state.", "Without spin–orbit coupling, the gap in r²SCAN+rVV10 of a compound of Pb, Bi or Po can be far wider than the real one, as it is in PbTe and Bi₂Te₃.", "With spin–orbit coupling a gap in r²SCAN+rVV10 is usually too narrow, so it needn't be nearer the real one than the gap without."], "structure": {"cell": {"a": 6.14}, "sites": [["Pb", "4a", 0, 0, 0], ["Se", "4b", 0.5, 0.5, 0.5]], "relaxed_in": "r²SCAN+rVV10", "starting_structure": "a calculated one from the Materials Project"}, "values": {"trapping_energy_eV": 0.0}, "ground_state": {"method": "r²SCAN+rVV10", "program": "our DFT code", "energy_above_hull_meV_per_atom": 0, "magnetic_order": "none"}, "notes_on_the_results": {"notes": ["The supercell has 54 atoms, and its images lie 13.0 Å apart. In that cell, at one mean-value k-point, away from Γ, VASP relaxed two starting distortions with PBEsol, in which none bound the electron, and then the likeliest of them with r²SCAN+rVV10. In r²SCAN+rVV10, at that k-point, the undistorted cell's lowest empty orbital is 68% on Pb and 32% on Se, counting only what lies within spheres about the atoms, which would miss much of it if it is s-like.", "No self-trapped electron was found. From the likeliest starting structure it spread too far to count as localised in both functionals, even when the forces that it exerts on the atoms were artificially increased. So the trapping energy is given as 0. A large polaron, wider than the cell, isn't ruled out.", "The remaining notes are on the crystal's structure and ground state.", "The crystal's relaxation began in space group Pnma with 8 atoms in the primitive cell, and ended within 0.03 Å of the higher symmetry of space group Fm-3m.", "An estimate puts this formula's other structure higher. It rests on a stored DFT result in our DFT code's r²SCAN+rVV10."]}, "run_times": {"this_property": ["Our DFT code, r²SCAN single point, 2 runs (2 atoms): 3 s (6×6×6 k-mesh) and 4 s (9×9×9 k-mesh) on 4 vCPUs (AMD EPYC).", "Our DFT code, r²SCAN single point with band energies, 2 runs (2 atoms, 7×7×7 k-mesh): 3 s (bands at 73 k-points) and 3 s (bands at 3 k-points) on 4 vCPUs (AMD EPYC).", "Our DFT code, r²SCAN DFPT Γ-point phonons, permittivity and Born charges with their ground state (2 atoms, 9×9×9 k-mesh, further k-points of its own for the field's response): 20 s on 4 vCPUs (AMD EPYC).", "Our DFT code, r²SCAN DFPT Γ-point phonons with their ground state (2 atoms, 14×14×14 k-mesh): 7 s on 16 vCPUs (AMD EPYC)."]}}